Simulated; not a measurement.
{"formula": "Rb2NpCl4F2", "space_group": "C2/m", "property": "orbital make-up of the electronic states", "method": {"name": "r²SCAN+U (U = 1 eV on Np), with Löwdin's projections of the states", "program": "dft", "known_error": "We haven't tested it with a U on an f shell, and without a U another choice of orbitals often changes a share by 10 to 60% of itself, and typically moves a centre by 0.1 eV, or by 0.3 for an early metal's d and 0.7 for a metal's p."}, "notes": ["The DFT code projects the states on free atoms' orbitals, made orthogonal by Löwdin's method, and our own script averages over energy, so counts and shares are approximate.", "A shell's centre is the mean energy of the middle 80% of its filled states, over all its element's atoms, and its marks are the means around their 10% and 90% points. Its count includes its share of the bonds, so a formally empty shell has one too.", "What a shell has below the lowest energy that is counted, as in the 2s bands of N, O and F, is left out, so its count can be short.", "Energies are from the valence-band top, and states are counted down to −12 eV, or −17 for Rb 4p. A shell may have gaps between its marks, so its centre is a mean and needn't be a level. Weight in a distant band can pull a mark far out, and the centre too.", "The U lowers the filled states of the shell that it acts on and raises the empty ones, so these figures depend on its size.", "In reality the 5f states of Np are much changed by spin–orbit coupling and by correlation, which are left out, so their figures are only a rough guide.", "The shares of the highest filled and the lowest empty state are means over any states that are degenerate with them. Those within 0.3 eV can differ, since a flatter band nearby can outweigh that state.", "The rest of the states lies in shells that aren't named, such as most elements' outer s, or in no orbital, as between the atoms. Most metals' empty p shells aren't projected on, so their neighbours' counts and shares take in part of that weight.", "The d shell of Np is wide enough to take in part of the neighbours' states, so its weight in the filled states can be too high.", "These states are calculated without spin–orbit coupling, which would split Rb 4p.", "The remaining notes are on the crystal's structure and ground state.", "The ground state's moments on neptunium are the spins alone, without the orbital moments that spin–orbit coupling brings. The real moments on neptunium, and their order, may be quite different, or they may vanish.", "With spin–orbit coupling a gap in r²SCAN+U is usually too narrow, so it needn't be nearer the real one than the gap without.", "r²SCAN+U can choose the wrong magnetic order, or give one to a crystal that really has none."], "caution": "The crystal's structure or ground state is in some doubt; see the notes after the results.", "structure": {"cell": {"a": 11.637, "b": 7.573, "c": 5.665, "beta": 100.24}, "sites": [["Rb", "4i", 0.3336, 0, 0.6785], ["Np", "2a", 0, 0, 0], ["Cl", "8j", 0.1038, 0.2552, 0.7942], ["F", "4i", 0.1421, 0, 0.2855]], "relaxed_in": "r²SCAN+U (U = 1 eV on Np)", "starting_structure": "a calculated one from the Alexandria database"}, "values": {"filled_shells": {"Rb 4p": {"electrons_per_atom": 6.0, "centre_eV": -9.06, "lower_mark_eV": -9.1, "upper_mark_eV": -9.0}, "Np 6d": {"electrons_per_atom": 1.4, "centre_eV": -3.01, "lower_mark_eV": -4.2, "upper_mark_eV": -1.7}, "Np 5f": {"electrons_per_atom": 3.7, "centre_eV": -0.78, "lower_mark_eV": -3.0, "upper_mark_eV": -0.1}, "Cl 3p": {"electrons_per_atom": 5.5, "centre_eV": -1.66, "lower_mark_eV": -2.7, "upper_mark_eV": -1.0}, "F 2p": {"electrons_per_atom": 5.5, "centre_eV": -3.64, "lower_mark_eV": -4.6, "upper_mark_eV": -2.7}}, "shares_within_0.3_eV_of_the_valence_band_top_percent": {"Np 5f": 74, "Cl 3p": 20, "F 2p": 5, "the rest": 1}, "shares_within_0.3_eV_of_the_conduction_band_bottom_percent": {"Np 5f": 91, "Cl 3p": 6, "F 2p": 2, "the rest": 1}, "shares_of_the_highest_filled_state_percent": {"Cl 3p": 52, "Np 5f": 48}, "shares_of_the_lowest_empty_state_percent": {"Np 5f": 89, "Cl 3p": 6, "F 2p": 2, "the rest": 2}, "other_spins_edge_below_the_valence_band_top_eV": 0.75, "other_spins_edge_above_the_conduction_band_bottom_eV": 0.55, "top_and_bottom_have_opposite_spins": false}, "ground_state": {"method": "r²SCAN+U", "program": "dft", "energy_above_hull_meV_per_atom": 13, "magnetic_order": "ferromagnetic", "kind_of_order_is_decided_in_this_method": false}, "notes_on_the_results": {"notes": ["The highest energy at which Rb 4p holds most of the states is −8.96 eV, and the next band begins 4.30 eV above that.", "The remaining notes are on the crystal's structure and ground state.", "The magnetic order is undecided, since the lowest states are too close to rank with confidence.", "The gap depends on the order: in r²SCAN+U and on the same k-points, another state, with opposed spins and no net moment, has a gap that is 0.12 eV wider.", "The electrons with a U may settle in several states, and this is the lowest that a search found in this cell."]}, "run_times": {"this_property": ["r²SCAN+U single point with density of states (9 atoms, 80 k-points, 810-point k-mesh for the density of states, spin-polarised): 37 s on 16 vCPUs (Intel Xeon)."]}}